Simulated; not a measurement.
{"formula": "TiBiSb", "space_group": "Ima2", "property": "orbital make-up of the electronic states", "method": {"name": "r²SCAN, with Löwdin's projections of the states", "program": "our DFT code", "known_error": "In our tests on 61 crystals, our DFT code and VASP agreed within 0.05 eV on a centre and 1 point on a share nine times in ten, but another choice of orbitals often changes a share by 10 to 60% of itself, and typically moves a centre by 0.1 eV, or by 0.3 for an early metal's d and 0.7 for a metal's p."}, "notes": ["Our DFT code projects the states on free atoms' orbitals, made orthogonal by Löwdin's method, and our own script averages over energy, so counts and shares are approximate.", "A shell's centre is the mean energy of the middle 80% of its filled states, over all its element's atoms, and its marks are the means around their 10% and 90% points. Its count includes its share of the bonds, so a formally empty shell has one too.", "Energies are from the Fermi level, and states are counted down to −17 eV. A shell may have gaps between its marks, so its centre is a mean and needn't be a level. Weight in a distant band can pull a mark far out, and the centre too.", "Densities of states are of both spins, and are converged to about 5%, except beside narrow peaks and in dips. Those at the Fermi level are averaged over about 0.1 eV, so beside a steep edge they take in its tail.", "The rest of the states lies in shells that aren't named, such as most elements' outer s, or in no orbital, as between the atoms. Most metals' empty p shells aren't projected on, so their neighbours' counts and shares take in part of that weight.", "These states are calculated without spin–orbit coupling, which would split Bi 6p and Sb 5p."], "values": {"filled_shells": {"Ti 3d": {"electrons_per_atom": 3.0, "centre_eV": -1.65, "lower_mark_eV": -4.9, "upper_mark_eV": -0.5}, "Bi 6s": {"electrons_per_atom": 1.8, "centre_eV": -11.35, "lower_mark_eV": -12.9, "upper_mark_eV": -7.0}, "Bi 6p": {"electrons_per_atom": 3.3, "centre_eV": -3.27, "lower_mark_eV": -7.2, "upper_mark_eV": -1.0}, "Sb 5s": {"electrons_per_atom": 1.7, "centre_eV": -9.5, "lower_mark_eV": -11.5, "upper_mark_eV": -5.7}, "Sb 5p": {"electrons_per_atom": 3.5, "centre_eV": -3.2, "lower_mark_eV": -6.6, "upper_mark_eV": -1.1}}, "states_at_the_fermi_level_per_eV_per_atom": 0.27, "mean_states_per_eV_per_atom_in_ranges_from_the_fermi_level": {"−1.5 to 0 eV": 0.64, "−0.3 to 0 eV": 0.2, "0 to 0.3 eV": 0.6, "0 to 1.5 eV": 0.89}, "shares_at_the_fermi_level_percent": {"Ti 3d": 61, "Bi 6p": 18, "Sb 5p": 16, "Sb 5s": 1, "Bi 6s": 1, "the rest": 4}, "states_at_the_fermi_level_per_eV_per_atom_of_its_element": {"Ti 3d": 0.49, "Bi 6s": 0.006, "Bi 6p": 0.14, "Sb 5s": 0.006, "Sb 5p": 0.12}}, "structure": {"cell": {"a": 5.864, "b": 6.854, "c": 6.849}, "sites": [["Ti", "4a", 0, 0, 0], ["Bi", "4b", 0.25, 0.1512, 0.3502], ["Sb", "4b", 0.25, 0.6579, 0.1588]], "relaxed_in": "r²SCAN", "starting_structure": "a calculated one from the Open Quantum Materials Database"}, "ground_state": {"method": "r²SCAN", "program": "our DFT code", "energy_above_hull_meV_per_atom": 102, "magnetic_order": "none"}, "notes_on_the_results": {"notes": ["Within 1.5 eV of the Fermi level the density of states, per eV and atom and averaged over about 0.1 eV, is highest (1.35) at +1.30 eV. Within 1.5 eV of the Fermi level it is lowest (0.18) at −0.10 eV.", "The remaining notes are on the crystal's structure and ground state.", "Spin–orbit coupling takes the ground state's density of states at the Fermi level from 0.27 to 0.34 per eV per atom."]}, "run_times": {"this_property": ["Our DFT code, r²SCAN single point with density of states (6 atoms, 8×8×8 k-mesh, 15×15×15 k-mesh for the density of states): 37 s on 16 vCPUs (AMD EPYC)."]}}